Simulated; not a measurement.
{"formula": "CaAg2F6", "space_group": "P-1", "property": "electronic permittivity and Born charges", "method": {"name": "HSE06 perturbation theory, with the ions held, on the structure from r²SCAN+rVV10, in its magnetic order", "program": "dft", "known_error": "In our tests of HSE06 on 15 magnetic insulators, beside four in which it gave no value or didn't finish, the electronic permittivity was typically 6% from the measured one, and no crystal's mean error was much over 10%, except in two compounds of Eu, whose values were 20 and 51% too high, but no tested crystal had a moment on a 4d or 5d metal."}, "notes": ["The indices and the reflectance, at normal incidence, hold well below the gap and above the vibrations, and the polarisability is by Clausius and Mossotti's relation. A single permittivity is a mean over directions, and the single index and the reflectance follow from the mean electronic permittivity. The principal indices are listed lowest first, and the birefringence is their spread.", "Tensors have x along a and y in the plane of a and b, and a Born tensor is that of the atom at its site's listed position, with a row for each direction of the field. An element's sites are numbered in the structure's order.", "The structure's stability wasn't tested in HSE06.", "The remaining notes are on the crystal's structure and ground state.", "Without a U, the gap in r²SCAN+rVV10 of a compound with moments on an open d shell can be several times too narrow.", "r²SCAN+rVV10 can choose the wrong magnetic order, or give one to a crystal that really has none."], "caution": "Some of these results are doubtful; see the notes after them.", "structure": {"cell": {"a": 3.898, "b": 5.44, "c": 6.246, "alpha": 104.49, "beta": 105.08, "gamma": 97.99}, "sites": [["Ag", "2i", 0.3498, 0.3371, 0.6663], ["Ca", "1a", 0, 0, 0], ["F", "2i", 0.1331, 0.8842, 0.3388], ["F", "2i", 0.1836, 0.3846, 0.3232], ["F", "2i", 0.4692, 0.7573, 0.016]], "relaxed_in": "r²SCAN+rVV10", "starting_structure": "a calculated one from the Alexandria database"}, "values": {"electronic_permittivity": 2.89, "refractive_index": 1.7, "principal_refractive_indices": [1.516, 1.702, 1.868], "birefringence": 0.352, "reflectance_below_the_gap": 0.067, "electronic_polarisability_Å3_per_formula_unit": 11.2, "electronic_permittivity_tensor": [[2.93, 0.45, -0.01], [0.45, 2.87, -0.39], [-0.01, -0.39, 2.89]], "born_charges_e": [{"site": "Ag", "mean": 2.36, "tensor": [[2.37, 0.49, -0.11], [0.54, 2.37, -0.51], [-0.12, -0.5, 2.34]]}, {"site": "Ca", "mean": 2.51, "tensor": [[2.3, 0.21, -0.22], [0, 2.71, -0.21], [-0.02, -0.21, 2.51]]}, {"site": "F1", "mean": -1.16, "tensor": [[-1.42, -0.38, 0.06], [-0.24, -1.21, 0.04], [0, 0.04, -0.86]]}, {"site": "F2", "mean": -1.25, "tensor": [[-1.06, -0.36, 0.19], [-0.35, -1.34, 0.31], [0.14, 0.22, -1.35]]}, {"site": "F3", "mean": -1.2, "tensor": [[-1.05, 0.14, -0.03], [0.05, -1.17, 0.27], [-0.01, 0.35, -1.39]]}]}, "ground_state": {"method": "r²SCAN+rVV10", "program": "dft", "energy_above_hull_meV_per_atom": 58, "magnetic_order": "antiferromagnetic", "kind_of_order_is_decided_in_this_method": false}, "notes_on_the_results": {"notes": ["Where the gap without exact exchange is narrow or closed, as it is here, HSE06's electronic permittivity can be far off.", "The remaining notes are on the crystal's structure and ground state.", "The crystal's relaxation began in space group C2/m with 9 atoms in the primitive cell, and didn't keep that symmetry.", "The magnetic order is undecided, since a start with parallel spins from this structure ends lower.", "Against the structure on which the magnetic orders were first compared, the lowest one's relaxation strains the crystal by up to 14.2% and shifts atoms by up to 0.66 Å.", "Relaxed from the crystal's structure, a start with parallel spins ends as low or lower, so the magnetic order is in doubt."]}, "run_times": {"this_property": ["HSE06 single point (18 atoms, 45 k-points, spin-polarised): 77 s on 16 vCPUs (Intel Xeon).", "HSE06 DFPT permittivity and Born charges with their ground state (18 atoms, 45 k-points, further k-points of its own for the field's response, spin-polarised): 31 min on 32 vCPUs (Intel Xeon).", "Together these used 17 vCPU-hours."]}}